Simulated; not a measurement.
{"series": "Knocking Ir off bare Ir(111), from atom 48", "what_changes": "the kick's angle from the normal, at one azimuth", "about": "These values are gathered from the members' own records, and the series may have further members that aren't given here. A pair of members is compared in the methods that have both. The methods disagree on it if two put it in opposite orders, each by more than any stated margin, and it's otherwise too close to tell if one is within that margin. Signs are counted likewise. A percentage is null where the mean size is within the margin. Agreement between methods doesn't show that they're right.", "quantities": [{"quantity": "the least kick that takes it off, in eV", "methods_and_checks": ["Molecular dynamics in r²SCAN in VASP, on few k-points, with each threshold found to within 3%. Where surfaces are compared, each has one site, chosen for its few bonds to the host, and beside a foreign atom if any is. It needn't be the easiest site. A group's atoms all get the same velocity, and the threshold for a recoil of just one of them could be quite different. A sample was searched again in other functionals. Three thresholds in r²SCAN were checked against electron-beam damage. A threshold's largest part is the energy to free an atom, which was checked by 24 elements' cohesive energies, without zero-point or spin–orbit terms. In r²SCAN those are a mean of 0.36 eV (6%) off, and the differences between elements 0.51 eV (25%), of which 94% have the right sign. The three thresholds meet the marks that were set beforehand, but those differences miss theirs, of 20%, so a comparison between elemental solids is rough."], "members": [{"member": "0°", "r²SCAN": 9.34}, {"member": "25°", "r²SCAN": 11.9}, {"member": "50°", "note": "It probably has to squeeze past another atom. After a weaker kick it comes back while moving fast sideways, and might then bounce off.", "r²SCAN": 14.1}]}, {"quantity": "the frozen removal energy, in eV", "methods_and_checks": ["In VASP, on few k-points. The energy to take the kicked atoms far away with every atom frozen, theirs and the slab's, as single points on the r²SCAN structure. The slab and the free atoms are each neutral, and each the lowest that a few starting spins led to. The other methods start from r²SCAN's electronic states, and only rVV10 has long-range dispersion. Nothing relaxes, so it's more than a desorption energy. It can't be measured."], "members": [{"member": "0°", "r²SCAN": 8.94, "r²SCAN+rVV10": 9.4, "PBEsol": 10.39, "RPBE": 8.05}, {"member": "25°", "r²SCAN": 8.94, "r²SCAN+rVV10": 9.4, "PBEsol": 10.39, "RPBE": 8.05}, {"member": "50°", "r²SCAN": 8.94, "r²SCAN+rVV10": 9.4, "PBEsol": 10.39, "RPBE": 8.05}], "agreement": {"margin": 0.1, "all methods": {"on_each_member's_sign": {"agree": 3, "disagree": 0}, "on_each_pair's_order": {"agree": 0, "disagree": 0, "too_close_to_tell": 3}}, "r²SCAN+rVV10 against r²SCAN": {"on_each_member's_sign": {"agree": 3, "disagree": 0}, "on_each_pair's_order": {"agree": 0, "disagree": 0, "too_close_to_tell": 3}, "mean_difference": 0.46, "mean_absolute_difference_as_percent_of_the_mean_size": 5.1, "mean_absolute_difference_in_changes_between_members_as_percent_of_their_mean_size": null}, "PBEsol against r²SCAN": {"on_each_member's_sign": {"agree": 3, "disagree": 0}, "on_each_pair's_order": {"agree": 0, "disagree": 0, "too_close_to_tell": 3}, "mean_difference": 1.45, "mean_absolute_difference_as_percent_of_the_mean_size": 16.2, "mean_absolute_difference_in_changes_between_members_as_percent_of_their_mean_size": null}, "RPBE against r²SCAN": {"on_each_member's_sign": {"agree": 3, "disagree": 0}, "on_each_pair's_order": {"agree": 0, "disagree": 0, "too_close_to_tell": 3}, "mean_difference": -0.89, "mean_absolute_difference_as_percent_of_the_mean_size": 10.0, "mean_absolute_difference_in_changes_between_members_as_percent_of_their_mean_size": null}}}]}